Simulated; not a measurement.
{"material": "amorphous Hf₀.₉Y₀.₁O₁.₉₅ on GaN", "family": "amorphous insulators on GaN and silicon carbide", "design": {"channel": "GaN", "host": "Hf", "guest": "Y", "share": 0.1, "nitrogen": 0}, "what": "one periodic stack of amorphous Hf₀.₉Y₀.₁O₁.₉₅ and GaN(0001), with two interfaces", "formula": "Ga120Hf32Y4H18N120O79", "method": "Quenched from the melt with the learned potential PET-MAD, and partly relaxed in r²SCAN with the channel's inner planes held. The barriers use this stack's line-up, HSE06 edges for the channel, and dielectric-dependent PBE0 edges for the vibrating glass. The channel is two mirrored halves, whose backs are capped with hydrogen and face each other across a gap.", "check_against_measurements": {"summary": "Barriers for holes were compared with 18 photoemission values from three groups, mostly of simple oxides on GaN. A change of insulator within one group's values was 0.63 eV off, against 1.03 eV for predicting no change, but among the metal oxides alone it was hardly better than predicting no change. Barriers for electrons failed the same check (1.6 eV off, no better than no change), and oxynitrides, the interface's own dipole and the other properties are unchecked.", "properties": {"barrier for holes": {"bar": "missed, with an error in a change of 0.63 eV, where 0.5 was allowed and predicting no change gives 1.03", "least_change_taken_as_resolved": "0.65 eV"}}, "failed": {"barrier for electrons": "an error in a change of 1.63 eV, against a bar of 0.50 and 1.60 for predicting no change"}}, "caveats": ["The hybrid's gaps of these glasses can miss those of real films by about 2 eV either way. Silica's is 9.9 eV against a measured 8.9 (Afanas'ev and Stesmans, 2000), and MgO's barriers on GaN are 2.3 eV for holes and 0.1 for electrons, against a measured 1.2 and 2.8 (Supardan and colleagues, 2019)."], "caution": "Some of these results are doubtful; see the notes after them.", "against_photoemission": "This very pair wasn't compared. In the check's HfO₂ on GaN, the barrier for holes is 0.31 eV above the median of 2 series of measurements (whose values span 1.3 eV). This design may miss by another amount.", "quench_ps": 13.8, "barriers_ev": {"electrons": 1.616, "holes": 1.405}, "r2scan_gap_at_one_k_point_ev": 2.428, "largest_force_left_ev_angstrom": 0.06, "structure_from_learned_potential": {"lattice_angstrom": [[9.567, 5.524, 0.0], [-9.567, 5.524, 0.0], [0.0, 0.0, 44.512]], "sites_fractional": [["Ga", 0.9987, 0.5021, 0.6304], ["Ga", 0.1722, 0.8358, 0.6313], ["Ga", 0.9992, 0.9983, 0.6308], ["Ga", 0.1735, 0.3304, 0.6286], ["Ga", 0.3283, 0.6592, 0.6306], ["Ga", 0.335, 0.1651, 0.6307], ["Ga", 0.499, 0.5008, 0.6308], ["Ga", 0.6656, 0.8331, 0.6259], ["Ga", 0.5034, 0.0009, 0.6308], ["Ga", 0.6666, 0.3329, 0.6309], ["Ga", 0.8316, 0.6665, 0.6294], ["Ga", 0.8389, 0.1691, 0.6291], ["N", 0.1666, 0.6674, 0.6162], ["N", 0.3376, 0.0003, 0.6161], ["N", 0.167, 0.1608, 0.615], ["N", 0.335, 0.5003, 0.6147], ["N", 0.4936, 0.8301, 0.6162], ["N", 0.4991, 0.3336, 0.6169], ["N", 0.6655, 0.6651, 0.6147], ["N", 0.8359, 0.0004, 0.6147], ["N", 0.6686, 0.1667, 0.6161], ["N", 0.8324, 0.4997, 0.6154], ["N", 0.003, 0.8323, 0.6172], ["N", 0.0065, 0.3375, 0.6169], ["Ga", 0.1667, 0.6669, 0.5723], ["Ga", 0.3338, 1.0, 0.5722], ["Ga", 0.1668, 0.1655, 0.5717], ["Ga", 0.3341, 0.5005, 0.5716], ["Ga", 0.4979, 0.8328, 0.5719], ["Ga", 0.4997, 0.3334, 0.5726], ["Ga", 0.6663, 0.6655, 0.5713], ["Ga", 0.8348, 0.0006, 0.5713], ["Ga", 0.6666, 0.1667, 0.5721], ["Ga", 0.8332, 0.4998, 0.5719], ["Ga", 0.0008, 0.8334, 0.5726], ["Ga", 0.0013, 0.3345, 0.5722], ["N", 0.0, 0.5, 0.5576], ["N", 0.1667, 0.8333, 0.5576], ["N", 0.0, 0.0, 0.5576], ["N", 0.1667, 0.3333, 0.5576], ["N", 0.3333, 0.6667, 0.5576], ["N", 0.3333, 0.1667, 0.5576], ["N", 0.5, 0.5, 0.5576], ["N", 0.6667, 0.8333, 0.5576], ["N", 0.5, 0.0, 0.5576], ["N", 0.6667, 0.3333, 0.5576], ["N", 0.8333, 0.6667, 0.5576], ["N", 0.8333, 0.1667, 0.5576], ["Ga", 0.0, 0.5, 0.5136], ["Ga", 0.1667, 0.8333, 0.5136], ["Ga", 0.0, 0.0, 0.5136], ["Ga", 0.1667, 0.3333, 0.5136], ["Ga", 0.3333, 0.6667, 0.5136], ["Ga", 0.3333, 0.1667, 0.5136], ["Ga", 0.5, 0.5, 0.5136], ["Ga", 0.6667, 0.8333, 0.5136], ["Ga", 0.5, 0.0, 0.5136], ["Ga", 0.6667, 0.3333, 0.5136], ["Ga", 0.8333, 0.6667, 0.5136], ["Ga", 0.8333, 0.1667, 0.5136], ["N", 0.1667, 0.6667, 0.4993], ["N", 0.3333, 1.0, 0.4993], ["N", 0.1667, 0.1667, 0.4993], ["N", 0.3333, 0.5, 0.4993], ["N", 0.5, 0.8333, 0.4993], ["N", 0.5, 0.3333, 0.4993], ["N", 0.6667, 0.6667, 0.4993], ["N", 0.8333, 1.0, 0.4993], ["N", 0.6667, 0.1667, 0.4993], ["N", 0.8333, 0.5, 0.4993], ["N", 0.0, 0.8333, 0.4993], ["N", 1.0, 0.3333, 0.4993], ["Ga", 0.1667, 0.6667, 0.4553], ["Ga", 0.3333, 1.0, 0.4553], ["Ga", 0.1667, 0.1667, 0.4553], ["Ga", 0.3333, 0.5, 0.4553], ["Ga", 0.5, 0.8333, 0.4553], ["Ga", 0.5, 0.3333, 0.4553], ["Ga", 0.6667, 0.6667, 0.4553], ["Ga", 0.8333, 1.0, 0.4553], ["Ga", 0.6667, 0.1667, 0.4553], ["Ga", 0.8333, 0.5, 0.4553], ["Ga", 0.0, 0.8333, 0.4553], ["Ga", 1.0, 0.3333, 0.4553], ["N", 0.0, 0.5, 0.4409], ["N", 0.1667, 0.8333, 0.4409], ["N", 0.0, 0.0, 0.4409], ["N", 0.1667, 0.3333, 0.4409], ["N", 0.3333, 0.6667, 0.4409], ["N", 0.3333, 0.1667, 0.4409], ["N", 0.5, 0.5, 0.4409], ["N", 0.6667, 0.8333, 0.4409], ["N", 0.5, 0.0, 0.4409], ["N", 0.6667, 0.3333, 0.4409], ["N", 0.8333, 0.6667, 0.4409], ["N", 0.8333, 0.1667, 0.4409], ["Ga", 0.0, 0.5, 0.3969], ["Ga", 0.1667, 0.8333, 0.3969], ["Ga", 0.0, 0.0, 0.3969], ["Ga", 0.1667, 0.3333, 0.3969], ["Ga", 0.3333, 0.6667, 0.3969], ["Ga", 0.3333, 0.1667, 0.3969], ["Ga", 0.5, 0.5, 0.3969], ["Ga", 0.6667, 0.8333, 0.3969], ["Ga", 0.5, 0.0, 0.3969], ["Ga", 0.6667, 0.3333, 0.3969], ["Ga", 0.8333, 0.6667, 0.3969], ["Ga", 0.8333, 0.1667, 0.3969], ["N", 0.1667, 0.6667, 0.3826], ["N", 0.3333, 1.0, 0.3826], ["N", 0.1667, 0.1667, 0.3826], ["N", 0.3333, 0.5, 0.3826], ["N", 0.5, 0.8333, 0.3826], ["N", 0.5, 0.3333, 0.3826], ["N", 0.6667, 0.6667, 0.3826], ["N", 0.8333, 1.0, 0.3826], ["N", 0.6667, 0.1667, 0.3826], ["N", 0.8333, 0.5, 0.3826], ["N", 0.0, 0.8333, 0.3826], ["N", 1.0, 0.3333, 0.3826], ["H", 0.3333, 1.0, 0.3597], ["H", 0.1667, 0.1667, 0.3597], ["H", 0.3333, 0.5, 0.3597], ["H", 0.5, 0.8333, 0.3597], ["H", 0.6667, 0.6667, 0.3597], ["H", 0.6667, 0.1667, 0.3597], ["H", 0.8333, 0.5, 0.3597], ["H", 0.0, 0.8333, 0.3597], ["H", 1.0, 0.3333, 0.3597], ["Ga", 0.9922, 0.4971, 0.0018], ["Ga", 0.1627, 0.8347, 0.9996], ["Ga", 0.9962, 0.9988, 0.0008], ["Ga", 0.1624, 0.3325, 0.9994], ["Ga", 0.3272, 0.6621, 0.9999], ["Ga", 0.3336, 0.1659, 0.9995], ["Ga", 0.4977, 0.4972, 0.0018], ["Ga", 0.656, 0.827, 0.9981], ["Ga", 0.5007, 0.0006, 0.0022], ["Ga", 0.665, 0.3349, 0.0005], ["Ga", 0.8347, 0.6691, 0.0001], ["Ga", 0.834, 0.1667, 0.0032], ["N", 0.1617, 0.6668, 0.0137], ["N", 0.3314, 0.9985, 0.0145], ["N", 0.1658, 0.1667, 0.0134], ["N", 0.3291, 0.4976, 0.0146], ["N", 0.4926, 0.8299, 0.0148], ["N", 0.4983, 0.3294, 0.0155], ["N", 0.6663, 0.6667, 0.0138], ["N", 0.8259, 0.9937, 0.0142], ["N", 0.6667, 0.1687, 0.0152], ["N", 0.8286, 0.5007, 0.0152], ["N", 0.999, 0.8351, 0.0151], ["N", 0.999, 0.3343, 0.0159], ["Ga", 0.1666, 0.6673, 0.058], ["Ga", 0.3328, 0.9999, 0.0583], ["Ga", 0.1671, 0.1671, 0.0578], ["Ga", 0.3325, 0.4996, 0.0583], ["Ga", 0.4993, 0.8325, 0.0584], ["Ga", 0.4999, 0.3324, 0.0587], ["Ga", 0.6671, 0.6671, 0.0579], ["Ga", 0.8319, 0.9981, 0.0582], ["Ga", 0.6667, 0.1675, 0.0589], ["Ga", 0.8325, 0.5001, 0.0587], ["Ga", 0.0001, 0.8334, 0.0585], ["Ga", 0.0007, 0.3338, 0.0591], ["N", 0.0, 0.5, 0.0727], ["N", 0.1667, 0.8333, 0.0727], ["N", 0.0, 0.0, 0.0727], ["N", 0.1667, 0.3333, 0.0727], ["N", 0.3333, 0.6667, 0.0727], ["N", 0.3333, 0.1667, 0.0727], ["N", 0.5, 0.5, 0.0727], ["N", 0.6667, 0.8333, 0.0727], ["N", 0.5, 0.0, 0.0727], ["N", 0.6667, 0.3333, 0.0727], ["N", 0.8333, 0.6667, 0.0727], ["N", 0.8333, 0.1667, 0.0727], ["Ga", 0.0, 0.5, 0.1167], ["Ga", 0.1667, 0.8333, 0.1167], ["Ga", 0.0, 0.0, 0.1167], ["Ga", 0.1667, 0.3333, 0.1167], ["Ga", 0.3333, 0.6667, 0.1167], ["Ga", 0.3333, 0.1667, 0.1167], ["Ga", 0.5, 0.5, 0.1167], ["Ga", 0.6667, 0.8333, 0.1167], ["Ga", 0.5, 0.0, 0.1167], ["Ga", 0.6667, 0.3333, 0.1167], ["Ga", 0.8333, 0.6667, 0.1167], ["Ga", 0.8333, 0.1667, 0.1167], ["N", 0.1667, 0.6667, 0.1311], ["N", 0.3333, 1.0, 0.1311], ["N", 0.1667, 0.1667, 0.1311], ["N", 0.3333, 0.5, 0.1311], ["N", 0.5, 0.8333, 0.1311], ["N", 0.5, 0.3333, 0.1311], ["N", 0.6667, 0.6667, 0.1311], ["N", 0.8333, 1.0, 0.1311], ["N", 0.6667, 0.1667, 0.1311], ["N", 0.8333, 0.5, 0.1311], ["N", 0.0, 0.8333, 0.1311], ["N", 1.0, 0.3333, 0.1311], ["Ga", 0.1667, 0.6667, 0.175], ["Ga", 0.3333, 1.0, 0.175], ["Ga", 0.1667, 0.1667, 0.175], ["Ga", 0.3333, 0.5, 0.175], ["Ga", 0.5, 0.8333, 0.175], ["Ga", 0.5, 0.3333, 0.175], ["Ga", 0.6667, 0.6667, 0.175], ["Ga", 0.8333, 1.0, 0.175], ["Ga", 0.6667, 0.1667, 0.175], ["Ga", 0.8333, 0.5, 0.175], ["Ga", 0.0, 0.8333, 0.175], ["Ga", 1.0, 0.3333, 0.175], ["N", 0.0, 0.5, 0.1894], ["N", 0.1667, 0.8333, 0.1894], ["N", 0.0, 0.0, 0.1894], ["N", 0.1667, 0.3333, 0.1894], ["N", 0.3333, 0.6667, 0.1894], ["N", 0.3333, 0.1667, 0.1894], ["N", 0.5, 0.5, 0.1894], ["N", 0.6667, 0.8333, 0.1894], ["N", 0.5, 0.0, 0.1894], ["N", 0.6667, 0.3333, 0.1894], ["N", 0.8333, 0.6667, 0.1894], ["N", 0.8333, 0.1667, 0.1894], ["Ga", 0.0, 0.5, 0.2334], ["Ga", 0.1667, 0.8333, 0.2334], ["Ga", 0.0, 0.0, 0.2334], ["Ga", 0.1667, 0.3333, 0.2334], ["Ga", 0.3333, 0.6667, 0.2334], ["Ga", 0.3333, 0.1667, 0.2334], ["Ga", 0.5, 0.5, 0.2334], ["Ga", 0.6667, 0.8333, 0.2334], ["Ga", 0.5, 0.0, 0.2334], ["Ga", 0.6667, 0.3333, 0.2334], ["Ga", 0.8333, 0.6667, 0.2334], ["Ga", 0.8333, 0.1667, 0.2334], ["N", 0.1667, 0.6667, 0.2478], ["N", 0.3333, 1.0, 0.2478], ["N", 0.1667, 0.1667, 0.2478], ["N", 0.3333, 0.5, 0.2478], ["N", 0.5, 0.8333, 0.2478], ["N", 0.5, 0.3333, 0.2478], ["N", 0.6667, 0.6667, 0.2478], ["N", 0.8333, 1.0, 0.2478], ["N", 0.6667, 0.1667, 0.2478], ["N", 0.8333, 0.5, 0.2478], ["N", 0.0, 0.8333, 0.2478], ["N", 1.0, 0.3333, 0.2478], ["H", 0.3333, 1.0, 0.2707], ["H", 0.1667, 0.1667, 0.2707], ["H", 0.3333, 0.5, 0.2707], ["H", 0.5, 0.8333, 0.2707], ["H", 0.6667, 0.6667, 0.2707], ["H", 0.6667, 0.1667, 0.2707], ["H", 0.8333, 0.5, 0.2707], ["H", 0.0, 0.8333, 0.2707], ["H", 1.0, 0.3333, 0.2707], ["O", 0.6221, 0.797, 0.8951], ["O", 0.2396, 0.2727, 0.8472], ["O", 0.8179, 0.8923, 0.7974], ["O", 0.4814, 0.4606, 0.9624], ["O", 0.1212, 0.3222, 0.9586], ["Hf", 0.6794, 0.2302, 0.7593], ["O", 0.4236, 0.3601, 0.794], ["O", 0.0135, 0.0109, 0.672], ["O", 0.7058, 0.5776, 0.7239], ["O", 0.5116, 0.1634, 0.9109], ["O", 0.7177, 0.0991, 0.7326], ["O", 0.2799, 0.6068, 0.6719], ["Y", 0.2009, 0.7335, 0.8774], ["Hf", 0.516, 0.0315, 0.8208], ["O", 0.6388, 0.1029, 0.8629], ["Hf", 0.4666, 0.3359, 0.9312], ["Hf", 0.8735, 0.7267, 0.8281], ["O", 0.2355, 0.3199, 0.6671], ["O", 0.4624, 0.5306, 0.9082], ["O", 0.66, 0.8423, 0.667], ["Y", 0.5413, 0.5274, 0.7565], ["O", 0.5958, 0.7912, 0.9593], ["O", 0.105, 0.2788, 0.8006], ["Hf", 0.7473, 0.9668, 0.7619], ["O", 0.7628, 0.3416, 0.8341], ["Hf", 0.4638, 0.7191, 0.926], ["Hf", 0.0088, 0.0599, 0.8065], ["O", 0.8733, 0.6822, 0.9592], ["O", 0.3754, 0.6504, 0.8099], ["Hf", 0.3119, 0.4758, 0.6994], ["O", 0.042, 0.9318, 0.8347], ["O", 0.4889, 0.2496, 0.8499], ["O", 0.6792, 0.3408, 0.9578], ["O", 0.9019, 0.1062, 0.8405], ["O", 0.2935, 0.6277, 0.9584], ["Hf", 0.8435, 0.5277, 0.9293], ["O", 0.27, 0.5885, 0.8998], ["O", 0.3845, 0.3338, 0.7337], ["O", 0.848, 0.7033, 0.904], ["O", 0.1852, 0.5372, 0.7281], ["O", 0.1453, 0.6668, 0.7795], ["Y", 0.2546, 0.0989, 0.8646], ["Hf", 0.5828, 0.7318, 0.8168], ["Hf", 0.2977, 0.4381, 0.8159], ["O", 0.4966, 0.536, 0.6718], ["O", 0.4729, 0.545, 0.8483], ["Hf", 0.6079, 0.399, 0.8159], ["O", 0.7838, 0.0832, 0.9091], ["O", 0.6859, 0.0882, 0.7895], ["O", 0.989, 0.0092, 0.9026], ["O", 0.6785, 0.3495, 0.6714], ["O", 0.1679, 0.8669, 0.958], ["O", 0.99, 0.5359, 0.6715], ["Hf", 0.3661, 0.0027, 0.7017], ["O", 0.3155, 0.9444, 0.8418], ["Hf", 0.9364, 0.5577, 0.7635], ["Hf", 0.2722, 0.4101, 0.8822], ["Hf", 0.8108, 0.5027, 0.6958], ["O", 0.9988, 0.6514, 0.7237], ["Y", 0.9536, 0.3252, 0.8287], ["O", 0.3266, 0.8221, 0.7255], ["O", 0.3739, 0.888, 0.7899], ["O", 0.1872, 0.9244, 0.9013], ["O", 0.5171, 0.1885, 0.7925], ["O", 0.3019, 0.2567, 0.903], ["O", 0.3906, 0.8504, 0.9122], ["O", 0.9477, 0.3821, 0.7787], ["O", 0.9693, 0.4833, 0.9604], ["Hf", 0.1729, 0.8442, 0.8049], ["Hf", 0.3482, 0.986, 0.9337], ["O", 0.215, 0.8433, 0.6732], ["Hf", 0.701, 0.0152, 0.6917], ["Hf", 0.336, 0.7014, 0.7649], ["Hf", 0.1707, 0.1442, 0.6946], ["O", 0.4961, 0.1446, 0.7355], ["O", 0.7462, 0.7891, 0.8506], ["Hf", 0.0845, 0.3353, 0.7571], ["O", 0.5619, 0.7804, 0.7723], ["O", 0.3558, 0.1589, 0.9579], ["Hf", 0.9746, 0.1448, 0.9305], ["O", 0.0384, 0.6051, 0.9104], ["O", 0.2844, 0.4811, 0.7702], ["O", 0.1654, 0.4603, 0.8466], ["O", 0.8059, 0.3376, 0.9074], ["O", 0.1926, 0.0427, 0.7888], ["O", 0.9883, 0.9981, 0.9589], ["O", 0.0528, 0.7063, 0.8393], ["Hf", 0.6603, 0.2926, 0.8739], ["O", 0.134, 0.283, 0.7182], ["O", 0.8156, 0.3884, 0.7309], ["Hf", 0.3571, 0.1783, 0.7614], ["Hf", 0.6895, 0.1724, 0.9361], ["O", 0.8039, 0.6639, 0.6707], ["Hf", 0.0041, 0.8646, 0.9278], ["Hf", 0.6476, 0.6247, 0.883], ["O", 0.9535, 0.7262, 0.7875], ["Hf", 0.6608, 0.695, 0.6949], ["O", 0.7404, 0.8816, 0.7209], ["O", 0.8465, 0.1624, 0.67], ["O", 0.2292, 0.0457, 0.7264], ["O", 0.7232, 0.4299, 0.7781], ["O", 0.731, 0.5412, 0.851], ["O", 0.3297, 0.1318, 0.6724], ["Hf", 0.1229, 0.4907, 0.9341], ["O", 0.9566, 0.1117, 0.7634], ["O", 0.5189, 0.0228, 0.9603], ["O", 0.0814, 0.3236, 0.9043], ["O", 0.4782, 0.6278, 0.7224], ["Hf", 0.735, 0.9795, 0.8687], ["O", 0.5239, 0.0095, 0.6745], ["O", 0.5802, 0.8941, 0.8359], ["Hf", 0.1595, 0.6676, 0.6985], ["O", 0.8354, 0.1648, 0.9616], ["O", 0.6632, 0.6077, 0.8016], ["O", 0.6461, 0.4466, 0.905]]}, "structure_after_r2scan": {"lattice_angstrom": [[9.567, 5.524, 0.0], [-9.567, 5.524, 0.0], [0.0, 0.0, 44.512]], "sites_fractional": [["Ga", 0.9999, 0.5038, 0.6304], ["Ga", 0.1736, 0.837, 0.6314], ["Ga", 0.0006, 0.9997, 0.6308], ["Ga", 0.175, 0.3316, 0.6288], ["Ga", 0.3291, 0.6602, 0.6306], ["Ga", 0.3361, 0.1664, 0.6307], ["Ga", 0.5001, 0.5023, 0.6309], ["Ga", 0.6668, 0.8343, 0.6259], ["Ga", 0.5046, 0.0021, 0.6309], ["Ga", 0.6679, 0.3345, 0.6309], ["Ga", 0.8329, 0.6679, 0.6294], ["Ga", 0.84, 0.1702, 0.6292], ["N", 0.1678, 0.6688, 0.6161], ["N", 0.339, 0.0016, 0.6162], ["N", 0.1684, 0.1623, 0.615], ["N", 0.3359, 0.5014, 0.6147], ["N", 0.4946, 0.8312, 0.6162], ["N", 0.5002, 0.335, 0.6169], ["N", 0.6666, 0.6665, 0.6146], ["N", 0.8371, 0.0017, 0.6147], ["N", 0.6697, 0.168, 0.6161], ["N", 0.8336, 0.5011, 0.6153], ["N", 0.0044, 0.8337, 0.6171], ["N", 0.0078, 0.3389, 0.617], ["Ga", 0.1668, 0.6672, 0.5723], ["Ga", 0.3341, 0.0002, 0.5723], ["Ga", 0.1669, 0.1657, 0.5718], ["Ga", 0.3341, 0.5006, 0.5716], ["Ga", 0.4979, 0.833, 0.572], ["Ga", 0.4999, 0.3337, 0.5727], ["Ga", 0.6664, 0.6656, 0.5714], ["Ga", 0.8349, 0.0008, 0.5714], ["Ga", 0.6667, 0.1669, 0.5723], ["Ga", 0.8332, 0.5, 0.572], ["Ga", 0.001, 0.8336, 0.5727], ["Ga", 0.0015, 0.3347, 0.5724], ["N", 0.0, 0.5, 0.5576], ["N", 0.1667, 0.8333, 0.5576], ["N", 0.0, 0.0, 0.5576], ["N", 0.1667, 0.3333, 0.5576], ["N", 0.3333, 0.6667, 0.5576], ["N", 0.3333, 0.1667, 0.5576], ["N", 0.5, 0.5, 0.5576], ["N", 0.6667, 0.8333, 0.5576], ["N", 0.5, 0.0, 0.5576], ["N", 0.6667, 0.3333, 0.5576], ["N", 0.8333, 0.6667, 0.5576], ["N", 0.8333, 0.1667, 0.5576], ["Ga", 0.0, 0.5, 0.5136], ["Ga", 0.1667, 0.8333, 0.5136], ["Ga", 0.0, 0.0, 0.5136], ["Ga", 0.1667, 0.3333, 0.5136], ["Ga", 0.3333, 0.6667, 0.5136], ["Ga", 0.3333, 0.1667, 0.5136], ["Ga", 0.5, 0.5, 0.5136], ["Ga", 0.6667, 0.8333, 0.5136], ["Ga", 0.5, 0.0, 0.5136], ["Ga", 0.6667, 0.3333, 0.5136], ["Ga", 0.8333, 0.6667, 0.5136], ["Ga", 0.8333, 0.1667, 0.5136], ["N", 0.1667, 0.6667, 0.4993], ["N", 0.3333, 1.0, 0.4993], ["N", 0.1667, 0.1667, 0.4993], ["N", 0.3333, 0.5, 0.4993], ["N", 0.5, 0.8333, 0.4993], ["N", 0.5, 0.3333, 0.4993], ["N", 0.6667, 0.6667, 0.4993], ["N", 0.8333, 1.0, 0.4993], ["N", 0.6667, 0.1667, 0.4993], ["N", 0.8333, 0.5, 0.4993], ["N", 0.0, 0.8333, 0.4993], ["N", 1.0, 0.3333, 0.4993], ["Ga", 0.1667, 0.6667, 0.4553], ["Ga", 0.3333, 1.0, 0.4553], ["Ga", 0.1667, 0.1667, 0.4553], ["Ga", 0.3333, 0.5, 0.4553], ["Ga", 0.5, 0.8333, 0.4553], ["Ga", 0.5, 0.3333, 0.4553], ["Ga", 0.6667, 0.6667, 0.4553], ["Ga", 0.8333, 1.0, 0.4553], ["Ga", 0.6667, 0.1667, 0.4553], ["Ga", 0.8333, 0.5, 0.4553], ["Ga", 0.0, 0.8333, 0.4553], ["Ga", 1.0, 0.3333, 0.4553], ["N", 0.0, 0.5, 0.4409], ["N", 0.1667, 0.8333, 0.4409], ["N", 0.0, 0.0, 0.4409], ["N", 0.1667, 0.3333, 0.4409], ["N", 0.3333, 0.6667, 0.4409], ["N", 0.3333, 0.1667, 0.4409], ["N", 0.5, 0.5, 0.4409], ["N", 0.6667, 0.8333, 0.4409], ["N", 0.5, 0.0, 0.4409], ["N", 0.6667, 0.3333, 0.4409], ["N", 0.8333, 0.6667, 0.4409], ["N", 0.8333, 0.1667, 0.4409], ["Ga", 0.0, 0.5, 0.3969], ["Ga", 0.1667, 0.8333, 0.3969], ["Ga", 0.0, 0.0, 0.3969], ["Ga", 0.1667, 0.3333, 0.3969], ["Ga", 0.3333, 0.6667, 0.3969], ["Ga", 0.3333, 0.1667, 0.3969], ["Ga", 0.5, 0.5, 0.3969], ["Ga", 0.6667, 0.8333, 0.3969], ["Ga", 0.5, 0.0, 0.3969], ["Ga", 0.6667, 0.3333, 0.3969], ["Ga", 0.8333, 0.6667, 0.3969], ["Ga", 0.8333, 0.1667, 0.3969], ["N", 0.1667, 0.6667, 0.3826], ["N", 0.3333, 1.0, 0.3826], ["N", 0.1667, 0.1667, 0.3826], ["N", 0.3333, 0.5, 0.3826], ["N", 0.5, 0.8333, 0.3826], ["N", 0.5, 0.3333, 0.3826], ["N", 0.6667, 0.6667, 0.3826], ["N", 0.8333, 1.0, 0.3826], ["N", 0.6667, 0.1667, 0.3826], ["N", 0.8333, 0.5, 0.3826], ["N", 0.0, 0.8333, 0.3826], ["N", 1.0, 0.3333, 0.3826], ["H", 0.3333, 1.0, 0.3597], ["H", 0.1667, 0.1667, 0.3597], ["H", 0.3333, 0.5, 0.3597], ["H", 0.5, 0.8333, 0.3597], ["H", 0.6667, 0.6667, 0.3597], ["H", 0.6667, 0.1667, 0.3597], ["H", 0.8333, 0.5, 0.3597], ["H", 0.0, 0.8333, 0.3597], ["H", 1.0, 0.3333, 0.3597], ["Ga", 0.9934, 0.4974, 0.0015], ["Ga", 0.1641, 0.8355, 0.9994], ["Ga", 0.9971, 0.999, 0.0006], ["Ga", 0.1634, 0.3329, 0.9992], ["Ga", 0.328, 0.6623, 0.9998], ["Ga", 0.335, 0.1663, 0.9994], ["Ga", 0.4985, 0.4974, 0.0015], ["Ga", 0.657, 0.8271, 0.9978], ["Ga", 0.5019, 0.0009, 0.002], ["Ga", 0.6662, 0.3355, 0.0001], ["Ga", 0.8361, 0.6697, 0.9998], ["Ga", 0.8352, 0.1671, 0.0029], ["N", 0.1627, 0.6672, 0.0136], ["N", 0.3328, 0.9992, 0.0144], ["N", 0.1668, 0.1669, 0.0133], ["N", 0.3302, 0.4981, 0.0145], ["N", 0.4937, 0.83, 0.0145], ["N", 0.4994, 0.3298, 0.0153], ["N", 0.6673, 0.6669, 0.0137], ["N", 0.8269, 0.9941, 0.014], ["N", 0.668, 0.1693, 0.015], ["N", 0.83, 0.5012, 0.015], ["N", 0.0003, 0.8357, 0.0149], ["N", 1.0, 0.3347, 0.0158], ["Ga", 0.1666, 0.6673, 0.0579], ["Ga", 0.333, 1.0, 0.0582], ["Ga", 0.1672, 0.1672, 0.0577], ["Ga", 0.3325, 0.4996, 0.0582], ["Ga", 0.4993, 0.8325, 0.0582], ["Ga", 0.5, 0.3324, 0.0585], ["Ga", 0.6673, 0.6672, 0.0578], ["Ga", 0.8319, 0.9981, 0.0581], ["Ga", 0.6668, 0.1676, 0.0587], ["Ga", 0.8325, 0.5002, 0.0585], ["Ga", 0.0002, 0.8335, 0.0584], ["Ga", 0.0007, 0.334, 0.0589], ["N", 0.0, 0.5, 0.0727], ["N", 0.1667, 0.8333, 0.0727], ["N", 0.0, 0.0, 0.0727], ["N", 0.1667, 0.3333, 0.0727], ["N", 0.3333, 0.6667, 0.0727], ["N", 0.3333, 0.1667, 0.0727], ["N", 0.5, 0.5, 0.0727], ["N", 0.6667, 0.8333, 0.0727], ["N", 0.5, 0.0, 0.0727], ["N", 0.6667, 0.3333, 0.0727], ["N", 0.8333, 0.6667, 0.0727], ["N", 0.8333, 0.1667, 0.0727], ["Ga", 0.0, 0.5, 0.1167], ["Ga", 0.1667, 0.8333, 0.1167], ["Ga", 0.0, 0.0, 0.1167], ["Ga", 0.1667, 0.3333, 0.1167], ["Ga", 0.3333, 0.6667, 0.1167], ["Ga", 0.3333, 0.1667, 0.1167], ["Ga", 0.5, 0.5, 0.1167], ["Ga", 0.6667, 0.8333, 0.1167], ["Ga", 0.5, 0.0, 0.1167], ["Ga", 0.6667, 0.3333, 0.1167], ["Ga", 0.8333, 0.6667, 0.1167], ["Ga", 0.8333, 0.1667, 0.1167], ["N", 0.1667, 0.6667, 0.1311], ["N", 0.3333, 1.0, 0.1311], ["N", 0.1667, 0.1667, 0.1311], ["N", 0.3333, 0.5, 0.1311], ["N", 0.5, 0.8333, 0.1311], ["N", 0.5, 0.3333, 0.1311], ["N", 0.6667, 0.6667, 0.1311], ["N", 0.8333, 1.0, 0.1311], ["N", 0.6667, 0.1667, 0.1311], ["N", 0.8333, 0.5, 0.1311], ["N", 0.0, 0.8333, 0.1311], ["N", 1.0, 0.3333, 0.1311], ["Ga", 0.1667, 0.6667, 0.175], ["Ga", 0.3333, 1.0, 0.175], ["Ga", 0.1667, 0.1667, 0.175], ["Ga", 0.3333, 0.5, 0.175], ["Ga", 0.5, 0.8333, 0.175], ["Ga", 0.5, 0.3333, 0.175], ["Ga", 0.6667, 0.6667, 0.175], ["Ga", 0.8333, 1.0, 0.175], ["Ga", 0.6667, 0.1667, 0.175], ["Ga", 0.8333, 0.5, 0.175], ["Ga", 0.0, 0.8333, 0.175], ["Ga", 1.0, 0.3333, 0.175], ["N", 0.0, 0.5, 0.1894], ["N", 0.1667, 0.8333, 0.1894], ["N", 0.0, 0.0, 0.1894], ["N", 0.1667, 0.3333, 0.1894], ["N", 0.3333, 0.6667, 0.1894], ["N", 0.3333, 0.1667, 0.1894], ["N", 0.5, 0.5, 0.1894], ["N", 0.6667, 0.8333, 0.1894], ["N", 0.5, 0.0, 0.1894], ["N", 0.6667, 0.3333, 0.1894], ["N", 0.8333, 0.6667, 0.1894], ["N", 0.8333, 0.1667, 0.1894], ["Ga", 0.0, 0.5, 0.2334], ["Ga", 0.1667, 0.8333, 0.2334], ["Ga", 0.0, 0.0, 0.2334], ["Ga", 0.1667, 0.3333, 0.2334], ["Ga", 0.3333, 0.6667, 0.2334], ["Ga", 0.3333, 0.1667, 0.2334], ["Ga", 0.5, 0.5, 0.2334], ["Ga", 0.6667, 0.8333, 0.2334], ["Ga", 0.5, 0.0, 0.2334], ["Ga", 0.6667, 0.3333, 0.2334], ["Ga", 0.8333, 0.6667, 0.2334], ["Ga", 0.8333, 0.1667, 0.2334], ["N", 0.1667, 0.6667, 0.2478], ["N", 0.3333, 1.0, 0.2478], ["N", 0.1667, 0.1667, 0.2478], ["N", 0.3333, 0.5, 0.2478], ["N", 0.5, 0.8333, 0.2478], ["N", 0.5, 0.3333, 0.2478], ["N", 0.6667, 0.6667, 0.2478], ["N", 0.8333, 1.0, 0.2478], ["N", 0.6667, 0.1667, 0.2478], ["N", 0.8333, 0.5, 0.2478], ["N", 0.0, 0.8333, 0.2478], ["N", 1.0, 0.3333, 0.2478], ["H", 0.3333, 1.0, 0.2707], ["H", 0.1667, 0.1667, 0.2707], ["H", 0.3333, 0.5, 0.2707], ["H", 0.5, 0.8333, 0.2707], ["H", 0.6667, 0.6667, 0.2707], ["H", 0.6667, 0.1667, 0.2707], ["H", 0.8333, 0.5, 0.2707], ["H", 0.0, 0.8333, 0.2707], ["H", 1.0, 0.3333, 0.2707], ["O", 0.6234, 0.7984, 0.8946], ["O", 0.2438, 0.274, 0.8469], ["O", 0.8231, 0.8948, 0.7971], ["O", 0.4852, 0.4638, 0.962], ["O", 0.1244, 0.3237, 0.9585], ["Hf", 0.6833, 0.2326, 0.7593], ["O", 0.4265, 0.3619, 0.7936], ["O", 0.0174, 0.0137, 0.6718], ["O", 0.7067, 0.579, 0.7237], ["O", 0.5143, 0.1643, 0.9106], ["O", 0.7211, 0.1017, 0.7327], ["O", 0.2805, 0.6079, 0.6716], ["Y", 0.205, 0.7369, 0.8774], ["Hf", 0.5205, 0.0359, 0.821], ["O", 0.6433, 0.1053, 0.8629], ["Hf", 0.472, 0.3377, 0.9313], ["Hf", 0.8779, 0.73, 0.828], ["O", 0.2392, 0.3217, 0.667], ["O", 0.4665, 0.5326, 0.908], ["O", 0.6635, 0.8456, 0.6669], ["Y", 0.5431, 0.531, 0.7565], ["O", 0.6007, 0.7937, 0.9587], ["O", 0.1093, 0.2812, 0.8002], ["Hf", 0.7512, 0.9697, 0.7621], ["O", 0.7651, 0.3422, 0.8338], ["Hf", 0.4669, 0.7196, 0.9257], ["Hf", 0.013, 0.0627, 0.8063], ["O", 0.8752, 0.6822, 0.959], ["O", 0.3791, 0.6523, 0.8099], ["Hf", 0.314, 0.4777, 0.6995], ["O", 0.0478, 0.9347, 0.8343], ["O", 0.4929, 0.2488, 0.8493], ["O", 0.6801, 0.3415, 0.9575], ["O", 0.9051, 0.1076, 0.8401], ["O", 0.2958, 0.6287, 0.9582], ["Hf", 0.847, 0.5289, 0.929], ["O", 0.2732, 0.5896, 0.8995], ["O", 0.3882, 0.336, 0.7333], ["O", 0.8516, 0.7059, 0.9036], ["O", 0.1853, 0.5366, 0.7275], ["O", 0.149, 0.6697, 0.7791], ["Y", 0.258, 0.1001, 0.8646], ["Hf", 0.5862, 0.7341, 0.8169], ["Hf", 0.3012, 0.4399, 0.8156], ["O", 0.4989, 0.5405, 0.6715], ["O", 0.4772, 0.5462, 0.848], ["Hf", 0.6114, 0.402, 0.8157], ["O", 0.7881, 0.0847, 0.9088], ["O", 0.6901, 0.091, 0.7895], ["O", 0.9961, 0.0125, 0.9024], ["O", 0.6803, 0.3529, 0.6713], ["O", 0.1712, 0.8687, 0.9579], ["O", 0.9915, 0.5394, 0.6712], ["Hf", 0.3685, 0.0045, 0.7019], ["O", 0.3192, 0.9456, 0.8417], ["Hf", 0.9396, 0.5606, 0.7634], ["Hf", 0.2766, 0.4111, 0.8821], ["Hf", 0.8127, 0.5053, 0.6959], ["O", 0.0008, 0.6539, 0.7235], ["Y", 0.9566, 0.3263, 0.8285], ["O", 0.3292, 0.8237, 0.7252], ["O", 0.3783, 0.8913, 0.7898], ["O", 0.191, 0.9254, 0.9011], ["O", 0.5211, 0.1911, 0.792], ["O", 0.3085, 0.2593, 0.9026], ["O", 0.3944, 0.8521, 0.9121], ["O", 0.9511, 0.3845, 0.7784], ["O", 0.972, 0.484, 0.96], ["Hf", 0.1766, 0.8468, 0.8048], ["Hf", 0.3515, 0.9878, 0.9335], ["O", 0.2176, 0.8445, 0.6729], ["Hf", 0.7034, 0.0173, 0.6919], ["Hf", 0.3405, 0.7055, 0.7651], ["Hf", 0.1737, 0.1459, 0.6948], ["O", 0.4996, 0.1462, 0.7352], ["O", 0.7504, 0.7923, 0.8505], ["Hf", 0.0878, 0.3378, 0.7569], ["O", 0.5657, 0.783, 0.7722], ["O", 0.3597, 0.1606, 0.958], ["Hf", 0.9779, 0.1459, 0.9302], ["O", 0.0412, 0.6063, 0.91], ["O", 0.2884, 0.4846, 0.7698], ["O", 0.1689, 0.4613, 0.8463], ["O", 0.8092, 0.3383, 0.9073], ["O", 0.1968, 0.0446, 0.7882], ["O", 0.9897, 0.9984, 0.9588], ["O", 0.0565, 0.7081, 0.8392], ["Hf", 0.6639, 0.2948, 0.8737], ["O", 0.1375, 0.2844, 0.7182], ["O", 0.8183, 0.3908, 0.7307], ["Hf", 0.3614, 0.1811, 0.7612], ["Hf", 0.6921, 0.1724, 0.9358], ["O", 0.8052, 0.6662, 0.6705], ["Hf", 0.0076, 0.8661, 0.9276], ["Hf", 0.6512, 0.6268, 0.8827], ["O", 0.957, 0.7284, 0.7875], ["Hf", 0.6634, 0.6983, 0.6952], ["O", 0.7425, 0.884, 0.7209], ["O", 0.848, 0.1638, 0.67], ["O", 0.2326, 0.0478, 0.7263], ["O", 0.7273, 0.4324, 0.7781], ["O", 0.7345, 0.5434, 0.8506], ["O", 0.3318, 0.133, 0.6723], ["Hf", 0.1257, 0.4918, 0.9337], ["O", 0.9604, 0.114, 0.7632], ["O", 0.521, 0.0229, 0.9602], ["O", 0.0852, 0.3245, 0.904], ["O", 0.4802, 0.6308, 0.7221], ["Hf", 0.7384, 0.981, 0.8684], ["O", 0.5266, 0.0114, 0.6744], ["O", 0.5849, 0.8977, 0.8354], ["Hf", 0.161, 0.6691, 0.6987], ["O", 0.8379, 0.167, 0.9614], ["O", 0.6662, 0.6104, 0.8013], ["O", 0.65, 0.4486, 0.9046]]}, "definitions": "The barrier for holes is the channel's valence edge less the insulator's, and that for electrons is the insulator's conduction edge less the channel's. By our own rule, the glass's valence edge passes over one filled level for every 20 anions, which in oxides usually puts it 0.2 to 0.7 eV under the highest, and with nitrogen can put it further. Its conduction edge passes over up to as many empty levels that are spread over fewer than ten atoms.", "notes_on_the_results": {"known_limit": "Against 12 measured cases on GaN and SiC, ten of this method's conduction edges were within about 0.8 eV, as often high as low. MgO's was about 3 eV too low, and that of an oxide of Al and Ti 1.5 eV too high. So a change in the barrier for electrons between insulators was no better than predicting none. "}, "run_times": ["r²SCAN and HSE06 on the channel's crystal (4 atoms): 11 s on 16 vCPUs (Intel Xeon).", "melt, quench and vibrations of the glass with PET-MAD, 6 runs (106 atoms): 2,317 to 2,906 s each on 4 vCPUs (AMD EPYC).", "r²SCAN relaxation of the glass in the DFT code, 6 runs (106 atoms): 122 to 735 s each on 16 vCPUs (AMD EPYC, Intel Xeon).", "levels of the glass in the DFT code, once with HSE06 and twice with dielectric-dependent PBE0, 6 runs (106 atoms): 489 to 1,132 s each on 16 vCPUs (AMD EPYC, Intel Xeon).", "melt and quench of the insulator on the channel with PET-MAD, 10 runs (283 atoms): 680 to 2,618 s each on 16 vCPUs (AMD EPYC, Intel Xeon).", "r²SCAN relaxation of the stack in the DFT code, 10 runs (373 atoms): 371 to 1,405 s each on 16 vCPUs (AMD EPYC, Intel Xeon)."]}